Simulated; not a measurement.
{"fragment": "cyclo[CH2CH2CH2CHCHCH]", "formula": "C6H9", "face": "Rh(100)", "about": "Part of a network of reactions for the thermal atomic layer deposition of Rh on itself. The slab was cut from the crystal at rev-vdW-DF2's lattice (a = 3.811 Å), and is 7.6 Å thick, with its lowest 60% of atoms held. In rev-vdW-DF2 its surface energy is 14% above that of the lowest face that was tried, (111). In rev-vdW-DF2's tests of this slab with Cl, CO and an adatom, a finer k-mesh than the energies' moved an energy of adsorption by up to 0.01 eV (0.6%), a wider cell (where the site was the same) by 0.007 eV (0.4%), and more held layers by 0.02 eV (1.1%), where the percentages are of those energies' mean size.", "method": "Plane-wave PAW DFT. rev-vdW-DF2 made the structures and vibrations, from starts that learned potentials proposed, and r²SCAN+rVV10, optB88-vdW and RPBE are single points on those structures. optB88-vdW is close kin to rev-vdW-DF2, so their agreement shows little, and RPBE has no dispersion, so it binds large fragments too weakly. A star marks what is adsorbed. Each fragment is alone in its cell on a clean face, where a film that grows is crowded and rough. Energies are electronic, with no zero-point energy unless they say so. The slab is Rh80, with its lowest 48 atoms held, in a cell of 1.16 nm² by 25 Å, with a dipole correction. Its k-mesh is 2×2 shifted for structures and 3×3 for energies, which are extrapolated from a Gaussian smearing of 0.2 eV. Each energy had a search for lower electronic states. rev-vdW-DF2's also tested for a magnet, and the other methods have spin only where it found one. Free molecules and solids were relaxed in rev-vdW-DF2 too, in cells and meshes of their own, and each method has one cutoff for them and the slab. Atoms count as bonded within 1.22 times the sum of their covalent radii plus 0.1 Å, and hollows of different stacking aren't told apart. Wavenumbers are with the slab held still, so by the reduced mass the stretch of a bond to one of its atoms is too low, by up to about half where that atom is much the lighter.", "search": "The learned potential PET-MAD relaxed 112 starts, which were made by docking it at random sites. It then tried 96 changes to the lowest. Another learned potential relaxed 144 more starts. DFT relaxed 5 of the proposed structures.", "known_errors": ["Against 9 binding energies of H, O and small molecules on Ru, Rh and Ir, derived from measurements, the mean absolute error was 0.33 eV (29% of the mean size) in rev-vdW-DF2, 0.49 (43%) in r²SCAN+rVV10, 0.33 (29%) in optB88-vdW and 0.29 (25%) in RPBE. In rev-vdW-DF2, all of them were too strong. RPBE's error is mostly that of NH₃ and two alkanes, which it binds too weakly or not at all. In rev-vdW-DF2, 7 differences between them of over 0.2 eV (0.61 on average) were 25% off, and 100% had the right sign. So rev-vdW-DF2 missed our pass mark (0.2 eV and 25%, with differences under 50% off and 85% right in sign). Trends between faces are barely tested. No measured case had a halogen, a precursor or a large ligand, or was on Mo or a compound.", "A random 75 early fragments were searched again, about three times as hard and from another seed. In rev-vdW-DF2 that found a state over 0.1 eV lower (3% of a mean formation energy) in 6 of them, by at most 0.8 eV. The larger ones among them had had about 50 to 65 starts on PET-MAD, where later ones have 112."], "first_starts_that_became_something_else_on_PET-MAD": {"cyclo[CCHCH2CH2CH2CH]* + H*": 6, "[CH]1[CH]2[CH2][CH2][CH2][CH]12*": 2, "cyclo[CCH2CH2CH2CHCH]* + H*": 1, "cyclo[CH(CH)CH2CH2CH2CH]*": 1, "others": 1}, "formation_energy_eV": {"reaction": "6 CH4(g) → cyclo[CH2CH2CH2CHCHCH]* + 7.5 H2(g)", "rev-vdW-DF2": 3.74, "r²SCAN+rVV10": 4.11, "optB88-vdW": 3.75, "RPBE": 6.03, "range": "2.29 eV, 52% of their mean size (0.37 eV without RPBE)", "signs": "agree"}, "in_rev-vdW-DF2": {"bonded": "C to 2 Rh; C to 1 Rh (×2); H to 1 Rh (×2)", "bonds_to_the_slab_Å": {"C1–Rh(s)": [2.46, 2.48], "C3–Rh(s)": [2.13], "H6–Rh(s)": [2.0], "H13–Rh(s)": [2.0], "C14–Rh(s)": [2.13]}, "own_bonds_Å": {"C1–C3": 1.44, "C3–C5": 1.52, "C5–C8": 1.53, "C8–C11": 1.53, "C1–C14": 1.44, "C11–C14": 1.52}, "bader_charge_e": -0.03, "bader_charges_e": {"C1": -0.1, "C3": -0.09, "C5": 0.03, "C8": 0.05, "C11": 0.03, "C14": -0.09}, "work_function_eV": {"clean": 5.37, "with_it": 4.41}, "d_band_centre_of_the_bonded_atoms_when_clean_eV": -1.69, "largest_move_of_a_slab_atom_Å": 0.12, "wavenumbers_cm-1": "56 75 80 178 198 251 323 388 429 513 544 674 760 770 807 814 887 898 903 955 1000 1032 1085 1086 1146 1172 1198 1240 1290 1290 1326 1349 1352 1366 1401 1426 2452 2464 2916 2976 2977 2984 3003 3012 3022", "poses_and_their_eV_above_it_on_the_structures_mesh": [["C to 2 Rh; C to 1 Rh (×2); H to 1 Rh (×2)", 0.0], ["C to 1 Rh (×3)", 0.06], ["C to 1 Rh (×3); H to 1 Rh", 0.14]], "structure_Å": "C1 0.00 0.00 2.11; H2 1.09 0.01 2.18; C3 -0.68 1.26 2.23; H4 -0.06 2.10 2.56; C5 -2.09 1.25 2.80; H6 -2.90 1.29 1.99; H7 -2.27 2.16 3.38; C8 -2.37 -0.02 3.61; H9 -3.41 -0.02 3.97; H10 -1.71 -0.01 4.51; C11 -2.08 -1.27 2.79; H12 -2.24 -2.19 3.37; H13 -2.88 -1.32 1.99; C14 -0.67 -1.27 2.23; H15 -0.03 -2.10 2.56; Rh(s) -0.47 -1.38 0.11; Rh(s) -0.47 1.35 0.11; Rh(s) -3.18 1.35 0.01; Rh(s) -3.17 -1.39 0.01"}, "run_times": ["a search for a fragment's poses with the learned potential PET-MAD (95 atoms): 665 s on 16 vCPUs (AMD EPYC).", "relaxations with a learned potential, and not DFT (95 atoms): 24 s on one shared H100.", "rev-vdW-DF2 relaxation of a slab, 6 runs (80 to 95 atoms): 67 to 515 s each on 16 vCPUs (AMD EPYC, Intel Xeon).", "rev-vdW-DF2 single point on a slab, with a search for lower electronic states, 4 runs (80 to 95 atoms): 36 to 892 s each on 16 vCPUs (AMD EPYC, Intel Xeon).", "r²SCAN+rVV10 single point on a slab, with a search for lower electronic states, 2 runs (80 to 95 atoms): 157 to 285 s each on 16 vCPUs (AMD EPYC).", "optB88-vdW single point on a slab, with a search for lower electronic states, 2 runs (80 to 95 atoms): 73 to 129 s each on 16 vCPUs (AMD EPYC, Intel Xeon).", "RPBE single point on a slab, with a search for lower electronic states, 2 runs (80 to 95 atoms): 46 to 153 s each on 16 vCPUs (AMD EPYC, Intel Xeon).", "rev-vdW-DF2 force constants of an adsorbate by finite differences in the DFT code, 3 runs (95 atoms): 679 to 1,511 s each on 16 vCPUs (AMD EPYC, Intel Xeon)."]}